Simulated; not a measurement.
{"formula": "La4PdAu3", "space_group": "Pmm2", "property": "plasma frequency and Fermi velocity", "method": {"name": "r²SCAN", "program": "The DFT code and BoltzTraP2 26.3.1", "known_error": "In our tests on 28 metals, its plasma frequencies missed the measured ones by 13% in the median and were mostly too high, most of all in the magnets Fe and FeSn, at 1.7 and 2.6 times the measured."}, "notes": ["BoltzTraP2 interpolated the bands from 1080 irreducible k-points. The sums over the Fermi surface are at 300 K, without spin–orbit coupling. The plasma frequency is Drude's, unscreened. All electrons are taken to have one mean free path λ, which isn't calculated. Correlations that make electrons heavier are left out."], "values": {"plasma_frequency_eV": 3.86, "rms_fermi_velocity_1e5_m_per_s": 4.34, "resistivity_times_mean_free_path_1e-16_ohm_m2": 15.2, "lowest_plasma_frequency_eV": 3.48, "highest_plasma_frequency_eV": 4.17, "resistivity_times_mean_free_path_along_best_axis_1e-16_ohm_m2": 13.8, "resistivity_times_mean_free_path_along_worst_axis_1e-16_ohm_m2": 17.3}, "structure": {"cell": {"a": 3.987, "b": 4.766, "c": 11.456}, "sites": [["La", "1a", 0, 0, 0], ["La", "1b", 0, 0.5, 0.277], ["La", "1c", 0.5, 0, 0.5118], ["La", "1d", 0.5, 0.5, 0.7757], ["Pd", "1a", 0, 0, 0.7287], ["Au", "1b", 0, 0.5, 0.5563], ["Au", "1c", 0.5, 0, 0.2291], ["Au", "1d", 0.5, 0.5, 0.0528]], "relaxed_in": "r²SCAN", "starting_structure": "a calculated one from the Alexandria database"}, "ground_state": {"method": "r²SCAN", "program": "dft", "energy_above_hull_meV_per_atom": 4, "magnetic_order": "none"}, "notes_on_the_results": {"notes": ["The plasma frequency is 4.17 eV along b, 3.90 along a and 3.48 along c, with a root mean square of 3.86. On their own k-mesh, these sums have 0.82 states per eV and atom at the Fermi level.", "The resistivity times λ is 13.8 × 10⁻¹⁶ Ω m² along b, 14.9 along a and 17.3 along c, with a harmonic mean of 15.2."]}, "run_times": {"this_property": ["r²SCAN single point with band energies (8 atoms, 210 k-points, bands at 72 k-points): 46 s on 4 vCPUs (AMD EPYC).", "r²SCAN single point with band energies, 6 runs (8 atoms, 210 k-points): from 12 s (bands at 180 k-points) to 51 s (bands at 320 k-points) on 16 vCPUs (AMD EPYC), summing to 3.6 min.", "BoltzTraP2, band interpolation and Boltzmann transport, 4 runs (8 atoms, 8 bands): from 4 s (72 irreducible k-points) to 11 s (1,080 irreducible k-points) on 4 vCPUs (AMD EPYC), summing to 25 s.", "Together these used 63 vCPU-minutes."]}}